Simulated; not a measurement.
{"capacitor": "A film of polar (Pca2₁) ZrO₂ (001), 8 cation planes thick, at the polar bulk's lattice, between Hf-ended HfN(111) electrodes", "model": "It's a periodic stack at 0 K, which starts as one domain with abrupt, coherent interfaces, though the search may move their outermost anions. One slab of the electrode joins the film's top to the next image's bottom, which shorts the capacitor. The cell's area is 80.0 Å², each plane has 6 of the film's cations, and the electrodes are strained onto it. Unless a change is named, the film starts stoichiometric, with each face ending in half of a plane of O, one for each outermost cation. Polarisation is counted from the cubic fluorite's, with every O kept between its two planes of cations.", "method": "Plane-wave PAW DFT in VASP 6.6.1 at 520 eV, with 2 irreducible k-points, Gaussian smearing of 0.15 eV and no spin. For each face the learned potential PET-MAD proposed structures, from a basin-hopping search of the registry and the outermost atoms' places, at one orientation of the electrode. Where it found several low ones, they were ranked by three DFT steps each, in a film of 6 cation planes whose middle was held as in the bulk. The whole stack's atoms and its third cell vector were then relaxed in r²SCAN+rVV10, with PET-MAD proposing the steps. Every other method is a single point on that structure. A barrier is the distance from the Fermi level to the film's band edge, extrapolated to its outermost cations along the straight line of the electrostatic potential at its middle's atoms, whose slope is the field. In a polar (001) fluorite that line is fitted with a tail from each face, which falls to 31% a plane, so its field is the one that the middle would have without the faces' distortions. r²SCAN+rVV10's edges are those of a crystal that repeats the film's middle, on a Γ-centred mesh and without spin–orbit coupling. Each other method's edges are those, moved by its difference from r²SCAN+rVV10 in the bulk. r²SCAN+rVV10, PBEsol, LDA and RPBE, whose gaps are too small, are each self-consistent in the whole stack, as is TASK, whose gap is wider. The values with HSE06's edges keep r²SCAN+rVV10's potential and Fermi level in the stack. The polarisation is the Berry phase of the crystal that repeats the middle, and the displacement field adds the electrons' response to the film's field, by PBEsol's optical permittivity. A layer's offset is null where it lacks a fifth or more of the bulk's anions. A contact is a pair within 1.2 times the sum of its covalent radii, and isn't a bond where anions lie between two metals.", "known_errors": "These ideal interfaces miss our marks against measured ones, which are rough, oxidised and full of defects. Our 52 barriers with HSE06's edges are a mean of 0.6 eV (28%) off, counting three that we couldn't calculate as wholly wrong, and their changes between electrodes 0.47 eV (94%), with 71% of signs right. In GaN the Fermi level always came out too near the valence band, by up to 1.2 eV. In our own tests, HSE06 in the whole stack differed from its edges alone by a mean of 0.15 eV, and by up to 0.7 (25%). An electrode twice as thick moved two stacks' barriers by up to 0.07 eV (3%), and Quantum ESPRESSO matched VASP's PBEsol barriers to a mean of 0.01 eV (under 1%). The barriers' changes on switching also miss our mark. Eight are a mean of 0.7 eV (130%) from measured ones, which is worse than guessing no change. SrRuO₃'s screening length on BaTiO₃ is 2.1 and 3.4 times two measured ones. An electrode twice as thick moved two stacks' changes by 0.05 eV (14 and 10%). Faces of nearly the same energy can have very different barriers, and the search can miss a lower one. Between HfO₂, Hf₀.₅Zr₀.₅O₂ and ZrO₂ on one electrode, beyond the usual shift between those films, 30% of the barriers differed by over 0.25 eV (14% of their mean), and the worst by 2.5 eV, which can reverse the change on switching. So such a difference may come from the face that was found, and not from the film or electrode.", "numerical_checks": "The relaxation took 13 DFT points, and left a largest force of 0.051 eV/Å. With the faces' tails fitted, r²SCAN+rVV10's voltage across the film, as the top's barrier less the bottom's, is -0.76 V, where a plain line gives -0.73. A single point with spin ended with moments of up to 0.16 µB, on Zr, and an energy 0.045 eV a cell lower. A finer k-mesh moves PBEsol's barriers by up to 0.005 eV (0.1% of its gap), and the voltage across the film from -0.619 to -0.628 V (by 2%). Spin moves r²SCAN+rVV10's barriers by up to 0.022 eV (0.5% of its gap), and the voltage across the film from -0.764 to -0.743 V (by 3%).", "doubts": ["Some of these results are doubtful; see the notes after them."], "the_film's_bulk": {"lattice": "stress-free", "atoms_in_its_cell": 12, "that_cell's_r²SCAN+rVV10_edges_A": [5.269, 5.059, 5.081], "angles_deg": [90.0, 90.0, 90.0], "gaps_eV": {"r²SCAN+rVV10": 4.39, "PBEsol": 3.83, "LDA": 3.79, "RPBE": 3.93, "TASK": 5.1, "HSE06": 5.53}, "the_polar_phase's_r²SCAN+rVV10_polarisation_across_the_film_uC_per_cm2": 54.3, "its_PBEsol_optical_permittivity": 5.43}, "the_electrodes": {"crystal": "rock-salt HfN", "face": "Hf-ended HfN(111)", "r²SCAN+rVV10_bulk_a_b_c_A": [4.513, 4.513, 4.513], "principal_strains_to_fit_the_film_percent": [-4.7, -4.9], "atomic_planes": 7, "atoms_in_its_first_plane": {"Hf": 10}}, "on_switching": {"about": "The downward state is the upward one inverted. Each polarity has its own lowest interfaces, so these include any change in their bonding or registry, which a real electrode may not follow. The effective screening length is ε₀ times the barrier's change over the displacement field's, and is negative where that bonding outweighs the imperfect screening.", "either_electrode": {"electron_barrier_with_the_polarisation_pointing_away_less_towards_it_eV": {"r²SCAN+rVV10": 0.76, "PBEsol": 0.62, "LDA": 0.59, "RPBE": 0.67, "TASK": 1.03, "the_methods_agree_in_sign": "yes", "PBEsol_on_a_finer_k-mesh": 0.63, "r²SCAN+rVV10_with_spin": 0.74}, "r²SCAN+rVV10_effective_screening_length_A": 0.081}}, "polarised_upwards": {"outcome": "It stays polar, with 80% of the bulk's polarisation across its middle.", "between_the_outermost_cation_planes_A": 17.59, "barriers_at_the_bottom_and_top_eV": {"HSE06's edges on r²SCAN+rVV10's line-up": {"for_electrons": [1.33, 0.57], "for_holes": [4.23, 4.99]}, "r²SCAN+rVV10": {"for_electrons": [0.92, 0.16], "for_holes": [3.5, 4.27]}, "PBEsol": {"for_electrons": [0.78, 0.16], "for_holes": [3.07, 3.69]}, "LDA": {"for_electrons": [0.76, 0.17], "for_holes": [3.06, 3.65]}, "RPBE": {"for_electrons": [0.8, 0.13], "for_holes": [3.16, 3.83]}, "TASK": {"for_electrons": [1.07, 0.04], "for_holes": [4.06, 5.09]}, "PBEsol_on_a_finer_k-mesh": {"for_electrons": [0.79, 0.16], "for_holes": [3.07, 3.7]}, "r²SCAN+rVV10_with_spin": {"for_electrons": [0.9, 0.16], "for_holes": [3.52, 4.27]}}, "upward_field_in_the_film_MV_per_cm": {"r²SCAN+rVV10": -4.3, "PBEsol": -3.5, "LDA": -3.4, "RPBE": -3.8, "TASK": -5.9}, "r²SCAN+rVV10_in_the_middle": {"upward_polarisation_of_its_structure_at_no_field_uC_per_cm2": 43.6, "upward_displacement_field_uC_per_cm2": 41.6, "strain_across_the_film_percent": 0.3}, "r²SCAN+rVV10_cation_planes_from_the_bottom": {"height_A": [0.0, 2.47, 5.04, 7.59, 10.14, 12.69, 15.25, 17.59], "cations'_offset_above_their_layer's_anions_A": [null, 0.2, 0.23, 0.24, 0.24, 0.23, 0.21, null], "that_offset_in_the_bulk_A": [0.29, 0.29, 0.29, 0.29, 0.29, 0.29, 0.29, 0.29], "states_at_the_Fermi_level_per_eV_and_cation": [0.27, 0.022, 0.003, 0.002, 0.0087, 0.091, 0.18, 0.41], "nearest_phase_of_each_pair_of_neighbouring_layers": ["polar upwards", "polar upwards", "polar upwards", "polar upwards", "polar upwards", "polar upwards", "polar upwards, but distorted"], "cations'_mean_Bader_charge_e": [2.24, 2.67, 2.68, 2.68, 2.68, 2.67, 2.64, 1.95]}, "r²SCAN+rVV10_interfaces": {"bottom": {"outermost_cations_to_the_electrode's_first_plane_A": 2.89, "that_plane's_buckling_A": 0.15, "outermost_non-metals'_heights_beyond_those_cations_A": {"O": [1.41, 1.43, 1.46, 1.49, 1.6, 1.61]}, "contacts_from_the_film_to_the_electrode": [{"pair": "O–Hf", "per_nm2": 22.5, "shortest_and_mean_A": [2.17, 2.24]}, {"pair": "Zr–Hf", "per_nm2": 27.5, "shortest_and_mean_A": [3.08, 3.57]}], "the_film_is_reconstructed_here": "Its atoms under the outermost cations lie up to 0.6 Å from the bulk's sites.", "Bader_charge_of_the_electrode's_nearer_half_e_per_nm2": 5.43, "outermost_non-metals'_mean_Bader_charges_e": {"O": -1.39}, "search": "PET-MAD relaxed 192 structures, and DFT tried 4. In J/m² over the chosen one they had 0.00, 0.01, 0.03, 0.09 in r²SCAN+rVV10, roughly, and 0.00, 0.00, 0.04, 0.07 on PET-MAD."}, "top": {"outermost_cations_to_the_electrode's_first_plane_A": 2.72, "that_plane's_buckling_A": 0.3, "outermost_non-metals'_heights_beyond_those_cations_A": {"O": [1.22, 1.25, 1.26, 1.27, 1.34, 1.44]}, "contacts_from_the_film_to_the_electrode": [{"pair": "O–Hf", "per_nm2": 22.5, "shortest_and_mean_A": [2.17, 2.26]}, {"pair": "Zr–Hf", "per_nm2": 27.5, "shortest_and_mean_A": [3.0, 3.44]}], "the_film_is_reconstructed_here": "Its atoms under the outermost cations lie up to 0.8 Å from the bulk's sites.", "Bader_charge_of_the_electrode's_nearer_half_e_per_nm2": 5.15, "outermost_non-metals'_mean_Bader_charges_e": {"O": -1.4}, "search": "PET-MAD relaxed 192 structures, and DFT tried 4. In J/m² over the chosen one they had 0.00, 0.04, 0.07, 0.04 in r²SCAN+rVV10, roughly, and 0.00, 0.00, 0.01, 0.01 on PET-MAD."}}, "r²SCAN+rVV10_structure": {"formula": "O96Zr48Hf40N30", "cell_A": [[5.269, 0.0, 0.0], [0.0, 15.177, 0.0], [1.359, 1.156, 31.335]], "only_these_atoms_are_printed": "those from 0.7 Å inside the outermost cations' planes to 3.7 Å outside", "atoms_x_y_z_A": "Hf 1.78 7.10 -2.96; Hf 4.41 5.60 -2.95; Hf 4.44 8.61 -2.92; Hf 1.73 13.17 -2.92; Hf 4.37 14.68 -2.90; Hf 1.81 4.08 -2.90; Hf 4.39 11.62 -2.85; Hf 1.82 10.12 -2.84; Hf 1.76 1.06 -2.83; Hf 4.45 2.56 -2.81; O 3.53 7.12 -1.61; O 0.89 5.58 -1.60; O 3.58 9.99 -1.49; O 0.94 2.70 -1.46; O 1.01 8.55 -1.43; O 3.65 4.15 -1.41; Zr 5.22 10.14 -0.10; Zr 2.59 2.57 -0.08; Zr 2.60 12.70 0.00; Zr 5.23 0.01 0.01; Zr 2.44 7.66 0.08; Zr 5.08 5.05 0.09; Zr 2.66 5.18 17.42; Zr 4.99 2.38 17.61; Zr 2.27 10.16 17.61; Zr 4.89 12.41 17.62; Zr 5.02 7.87 17.64; Zr 2.23 0.14 17.65; O 1.48 8.14 18.82; O 1.40 2.16 18.84; O 3.91 6.51 18.86; O 3.96 0.78 18.86; O 3.94 3.76 18.93; O 1.39 5.20 19.03; Hf 0.47 9.78 20.13; Hf 3.11 8.23 20.24; Hf 0.50 0.67 20.29; Hf 3.11 2.20 20.31; Hf 3.14 11.34 20.31; Hf 0.51 6.72 20.33; Hf 0.51 3.70 20.35; Hf 3.20 14.38 20.36; Hf 3.14 5.19 20.40; Hf 0.55 12.85 20.43"}}, "notes_on_the_results": {"doubts": ["In this stack, in r²SCAN+rVV10 a band edge at a face is within 0.3 eV of the Fermi level or past it, so carriers may spill into the film and screen it more than they would with the true gap.", "In this stack, the top face's electron barrier hardly rises from PBEsol to r²SCAN+rVV10, though the gap does, so electrons in the film probably pin it, and its value with HSE06's edges may be too high."]}, "run_times": ["r²SCAN+rVV10 relaxation of the film's bulk crystal in VASP (12 atoms): 608 s on 32 vCPUs (AMD EPYC).", "r²SCAN+rVV10, PBEsol, LDA, RPBE, TASK band edges of the film's bulk crystal in VASP (12 atoms): 92 s on 32 vCPUs (AMD EPYC).", "HSE06 band edges of the film's bulk crystal in VASP (12 atoms): 2,387 s on 32 vCPUs (AMD EPYC).", "r²SCAN+rVV10 Berry phases and PBEsol optical permittivity of the film's bulk crystal in VASP (12 atoms): 736 s on 32 vCPUs (AMD EPYC).", "r²SCAN+rVV10 relaxation of an electrode's bulk crystal in VASP (8 atoms): 1,082 s on 16 vCPUs (AMD EPYC).", "search for an interface's structure with the learned potential PET-MAD, 2 runs (142 atoms): 510 to 1,085 s each on 32 vCPUs (AMD EPYC, Intel Xeon).", "first relaxation of a capacitor with the learned potential PET-MAD, 8 runs (178 to 214 atoms): 16 to 46 s each on 8 vCPUs (AMD EPYC, Intel Xeon).", "r²SCAN+rVV10 relaxation of a capacitor in VASP, with steps from PET-MAD, 8 runs (178 to 214 atoms): 1,681 to 5,241 s each on 32 vCPUs (AMD EPYC, Intel Xeon).", "r²SCAN+rVV10 single point of a capacitor in VASP, with Bader charges by critic2 (214 atoms): 1,358 s on 32 vCPUs (AMD EPYC).", "PBEsol, LDA, RPBE single points of a capacitor in VASP (214 atoms): 1,949 s on 32 vCPUs (AMD EPYC).", "PBEsol single point of a capacitor in VASP (214 atoms): 2,012 s on 32 vCPUs (AMD EPYC).", "r²SCAN+rVV10 single point of a capacitor with spin in VASP (214 atoms): 5,365 s on 32 vCPUs (AMD EPYC).", "TASK single point of a capacitor in VASP (214 atoms): 1,389 s on 32 vCPUs (Intel Xeon).", "r²SCAN+rVV10 band edges and Berry phase of a crystal that repeats the film's middle in VASP (12 atoms): 111 s on 32 vCPUs (AMD EPYC)."]}